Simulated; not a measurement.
{"formula": "Ca2Ga3Al4Ge", "space_group": "P-4m2", "property": "relaxed structure and formation energy", "method": {"name": "r²SCAN", "program": "dft", "known_error": "On alloys and other crystals with few anions or none in our tests, it missed measured formation enthalpies by 0.05 eV per atom and volumes by 1.5% on average. Its competing phases and elements may have used any of our builds. Put on one zero, their energies agreed within 0.13 meV per atom in nine of ten, but about one magnetic run in fifty ended in another state."}, "notes": ["A learned potential took the relaxation's first steps, and DFT finished it. No distortion of lower symmetry was looked for, except any that an order of spins or orbitals brings, so the crystal may be unstable against one.", "The hull is built from a list of measured and predicted phases of these elements, in the same method. Most of those were relaxed by a learned potential and then loosely by DFT, which in a few left the potential's cell as it was.", "The states at the Fermi level are averaged over about 0.1 eV.", "A label such as Ga1 counts that element's sites, in the structure's order.", "Our list of phases has no other structure of this formula, so none was compared."], "values": {"formation_energy_eV_per_atom": -0.33, "energy_above_hull_meV_per_atom": 94, "cohesive_energy_eV_per_atom": 3.42, "band_gap_eV": 0.0, "states_at_fermi_level_per_eV_per_atom": 0.2, "unenhanced_sommerfeld_coefficient_mJ_per_K2_per_mol_of_atoms": 0.48, "density_g_per_cm3": 3.84, "volume_Å3_per_atom": 20.33, "magnetic_order": "none", "dimensions_of_bonding": 3, "is_polar": false, "nearest_neighbours_Å": {"Ga–Al": 2.48, "Al–Ge": 2.58, "Ca–Al": 3.33}, "neighbours": {"Ca": "8 Al (4 at 3.33 and 4 at 3.47 Å), 6 Ga (4 at 3.34 and 2 at 3.40 Å) and 2 Ge at 3.40 Å", "Ga1": "4 Al at 2.58 Å, 4 Ge at 3.10 Å and 4 Ca at 3.40 Å [distorted cuboctahedron]", "Ga2": "5 Al (1 at 2.48 and 4 at 2.62 Å) and 4 Ca at 3.34 Å", "Al1 and Al2": "4 Ga at 2.62 Å, 4 Al at 3.10 Å and 4 Ca at 3.47 Å [distorted cuboctahedron]", "Al3": "3 Ga (1 at 2.48 and 2 at 2.58 Å), 2 Ge at 2.58 Å and 4 Ca at 3.33 Å", "Ge": "4 Al at 2.58 Å, 4 Ga at 3.10 Å and 4 Ca at 3.40 Å [distorted cuboctahedron]"}, "lowest_mixture_of_other_formulas": [{"formula": "CaGa2Al2", "space_group": "I4/mmm", "share_of_atoms": 0.75, "formation_energy_eV_per_atom": -0.405, "structure_is_from": "the Materials Project"}, {"formula": "CaAl2Ge2", "space_group": "P-3m1", "share_of_atoms": 0.25, "formation_energy_eV_per_atom": -0.481, "structure_is_from": "the Materials Project"}], "energy_above_that_mixture_meV_per_atom": 94}, "structure": {"cell": {"a": 4.386, "c": 10.568}, "sites": [["Ca", "2g", 0, 0.5, 0.2453], ["Ga", "1a", 0, 0, 0], ["Ga", "2g", 0, 0.5, 0.6362], ["Al", "1c", 0.5, 0.5, 0.5], ["Al", "1d", 0, 0, 0.5], ["Al", "2g", 0, 0.5, 0.8705], ["Ge", "1b", 0.5, 0.5, 0]], "relaxed_in": "r²SCAN", "before_relaxation": {"source": "a calculated one from the Alexandria database", "space_group": "P-4m2", "cell": {"a": 4.395, "c": 10.761}, "sites": [["Ca", "2g", 0, 0.5, 0.2511], ["Ga", "1a", 0, 0, 0], ["Ga", "2g", 0, 0.5, 0.635], ["Al", "1c", 0.5, 0.5, 0.5], ["Al", "1d", 0, 0, 0.5], ["Al", "2g", 0, 0.5, 0.8674], ["Ge", "1b", 0.5, 0.5, 0]]}}, "notes_on_the_results": {"notes": ["The formation energy is relative to fcc Ca, α-Ga, fcc Al and diamond Ge.", "No moments survive from a start with parallel spins."]}, "run_times": {"relaxation_and_ground_state": ["The learned potential PET-MAD, first guess at the structure, which DFT may not use (10 atoms): 10 s on 4 vCPUs (Intel Xeon).", "r²SCAN single point, 4 runs (10 atoms): from 12 s (192 k-points, light settings) to 21 s (192 k-points, spin-polarised, light settings) on 4 vCPUs (AMD EPYC), summing to 64 s.", "r²SCAN relaxation, 2 runs (10 atoms, 5 steps): 9 s (196 k-points) and 9 s (432 k-points) on 16 vCPUs (AMD EPYC).", "r²SCAN single point with band energies (10 atoms, 256 k-points, bands at 121 k-points): 9 s on 16 vCPUs (AMD EPYC).", "Together these used 12 vCPU-minutes."]}}